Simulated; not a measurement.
{"step": "CH2CHCH2* + O* → CH2CHCH* + OH*", "face": "Co(0001)", "about": "Part of a network of reactions for the thermal atomic layer deposition of Co on itself. The slab was cut from the crystal at rev-vdW-DF2's lattice (a = 2.478, c = 4.003 Å), and is 6.0 Å thick, with its lowest 50% of atoms held. It's a magnet in rev-vdW-DF2, with up to 1.7 μB on an atom, and the learned potentials that proposed its structures take no spin. In rev-vdW-DF2's tests of this slab with Cl, CO and an adatom, a finer k-mesh than the energies' moved an energy of adsorption by up to 0.02 eV (1.2%), a wider cell (where the site was the same) by 0.01 eV (0.7%), and more held layers by 0.02 eV (0.9%), where the percentages are of those energies' mean size. r²SCAN+rVV10 makes the clean slab a stronger magnet than rev-vdW-DF2 does (1.80 μB an atom against 1.67), and can stand apart on it: counted from CH₄ and H₂, it puts a C atom 0.67 eV higher, against at most 0.13 on the pure metals without spin.", "method": "Plane-wave PAW DFT in our DFT code. rev-vdW-DF2 made the structures and vibrations, from starts that learned potentials proposed, and r²SCAN+rVV10, optB88-vdW and RPBE are single points on those structures. optB88-vdW is close kin to rev-vdW-DF2, so their agreement shows little, and RPBE has no dispersion, so it binds large fragments too weakly. A star marks what is adsorbed. Each fragment is alone in its cell on a clean face, where a film that grows is crowded and rough. Energies are electronic, with no zero-point energy unless they say so. The slab is Co64, with its lowest 32 atoms held, in a cell of 0.85 nm² by 22.5 Å, with a dipole correction. Its k-mesh is 2×2 shifted for structures and 3×3 shifted for energies, which are extrapolated from a Gaussian smearing of 0.2 eV. Each energy had a search for lower electronic states. rev-vdW-DF2's also tested for a magnet, and the other methods have spin only where it found one. Wavenumbers are with the slab held still, so by the reduced mass the stretch of a bond to one of its atoms is too low, by up to about half where that atom is much the lighter. Reactants and products are each at their lowest found, and apart, from runs that aren't among those timed here. Atoms count as bonded within 1.22 times the sum of their covalent radii plus 0.1 Å, and hollows of different stacking aren't told apart.", "search": "The learned potential PET-MAD began 18 scans and 40 guesses with the bonds half made, and refined the lowest, which it also tried at 24 other places. Another learned potential climbed from 32 copies of the lowest tops. DFT tried 4 of the lowest paths, and a lower one may exist. Moves between sites and conformers are taken to be faster than the step. One calculator jumped between all these structures, which is the likely cause of any warning on its trajectory's energy.", "known_errors": ["Against 15 barriers of small molecules on Ru, Rh, Ir and NiAl, derived from measurements (three are those of functionals that match molecular beams, one of them RPBE), the mean absolute error was 0.41 eV (46% of the mean size) in rev-vdW-DF2, 0.50 (55%) in r²SCAN+rVV10, 0.35 (39%) in optB88-vdW and 0.16 (18%) in RPBE. On average rev-vdW-DF2 put the 7 from the gas 0.56 eV (77%) too low, the 5 splittings on the surface 0.29 eV (31%) too low and the 3 recombinations 0.28 eV (22%) too high. In rev-vdW-DF2, 29 differences between them of over 0.2 eV (0.87 on average) were 58% off, and 86% had the right sign. So rev-vdW-DF2 missed our pass mark (0.2 eV and 25%, with differences under 50% off and 85% right in sign). RPBE met it. Trends between faces are barely tested. No measured case had a halogen, a precursor or a large ligand, or was on Mo or a silicide.", "A random 162 steps were searched again on PET-MAD alone, about three times as hard and from another seed. In rev-vdW-DF2 its top was over 0.1 eV lower (about 14% of a typical barrier) in 24, and that much higher in 11. Only 10 of the lower ones were converged saddles that lead to the products, and those were at most 0.5 eV lower.", "As a test of the program alone, VASP made r²SCAN+rVV10 single points on the same structures for 1099 steps of smaller fragments without spin. Its barriers differed from our DFT code's by a mean 0.004 eV (0.6% of their mean size), and by at most 0.03."], "outcome": "The top is a saddle that was converged on DFT's forces, with a negative curvature along its mode. DFT relaxations from its two sides gave the structures before and after it. Those could stop at 0.05 eV/Å, so either may be a shelf and no true minimum.", "top_above_the_reactants_eV": {"rev-vdW-DF2": 1.13, "r²SCAN+rVV10": 1.03, "optB88-vdW": 1.19, "RPBE": 1.15, "range": "0.16 eV, 14% of their mean size (0.16 eV without RPBE)"}, "reaction_energy_eV": {"rev-vdW-DF2": 0.31, "r²SCAN+rVV10": 0.22, "optB88-vdW": 0.33, "RPBE": 0.32, "range": "0.11 eV, 37% of their mean size (0.11 eV without RPBE)", "signs": "agree"}, "rates": {"about": "By transition-state theory, at kT/h over the highest in free energy of the top and the two sides, with no tunnelling, diffusion or count of equivalent paths. Where two fragments meet, a constant is per site, and is to be multiplied by both coverages. The adsorbate's atoms vibrate harmonically on a rigid slab, with imaginary modes and those under 50 cm⁻¹ raised to that, which understates the entropy of what is loosely bound.", "°C": [200, 300, 400], "forward": {"rev-vdW-DF2_zero_point_change_to_the_top_eV": -0.13, "rev-vdW-DF2_prefactor_over_the_top_at_300_°C_per_s": "6.7e+12", "log10_rate_constant_per_s": {"rev-vdW-DF2": [2.2, 4.1, 5.4], "r²SCAN+rVV10": [3.2, 4.9, 6.1], "optB88-vdW": [1.5, 3.5, 4.9], "RPBE": [1.9, 3.9, 5.2], "range": [1.7, 1.4, 1.2], "range_without_RPBE": [1.7, 1.4, 1.2]}}, "backward": {"rev-vdW-DF2_zero_point_change_to_the_top_eV": -0.11, "rev-vdW-DF2_prefactor_over_the_top_at_300_°C_per_s": "5.2e+12", "log10_rate_constant_per_s": {"rev-vdW-DF2": [5.1, 6.5, 7.4], "r²SCAN+rVV10": [5.2, 6.5, 7.4], "optB88-vdW": [4.7, 6.1, 7.1], "RPBE": [5.0, 6.4, 7.3], "range": [0.5, 0.4, 0.3], "range_without_RPBE": [0.5, 0.4, 0.3]}}}, "in_rev-vdW-DF2": {"apart": {"CH2CHCH2*": "C to 3 Co (×2); C to 1 Co", "O*": "O to 3 Co", "CH2CHCH*": "C to 3 Co (×2); C to 1 Co; H to 1 Co", "OH*": "O to 3 Co"}, "along_the_path": {"before": {"eV_against_the_top_on_the_structures_mesh": -0.94, "parting_C1–H3_Å": 1.1, "forming_H3–O9_Å": 2.29, "bonded": "C to 1 Co (×2); C to 3 Co; O to 3 Co"}, "top": {"eV_against_the_top_on_the_structures_mesh": 0.0, "parting_C1–H3_Å": 1.46, "forming_H3–O9_Å": 1.25, "bonded": "C to 3 Co (×2); H to 1 Co; C to 1 Co; O to 3 Co"}, "after": {"eV_against_the_top_on_the_structures_mesh": -0.45, "parting_C1–H3_Å": 2.39, "forming_H3–O9_Å": 0.98, "bonded": "C to 3 Co (×2); C to 1 Co; O to 2 Co"}}, "at_the_top": {"bonds_to_the_slab_Å": {"C1–Co(s)": [2.09, 2.13, 2.17], "H3–Co(s)": [1.81], "C4–Co(s)": [2.01], "C6–Co(s)": [2.17, 2.2, 2.27], "O9–Co(s)": [1.9, 1.9, 2.14]}, "own_bonds_Å": {"C1–H2": 1.12, "C1–C4": 1.43, "C4–H5": 1.1, "C4–C6": 1.45, "C6–H7": 1.14, "C6–H8": 1.11, "H3–O9": 1.25}, "bader_charge_e": -1.34, "bader_charges_e": {"C1": -0.48, "H2": 0.03, "H3": 0.38, "C4": -0.09, "H5": 0.05, "C6": -0.3, "H7": 0.02, "H8": 0.04, "O9": -1.0}, "work_function_eV": {"clean": 5.21, "with_it": 4.58}, "d_band_centre_of_the_bonded_atoms_when_clean_eV": -1.39, "moment_of_the_cell_μB": {"clean": 106.89, "with_it": 106.23}, "largest_move_of_a_slab_atom_Å": 0.11, "wavenumbers_cm-1": "1494i 158 184 236 302 312 353 391 458 493 544 681 734 847 958 982 1031 1121 1136 1211 1315 1345 1403 2550 2728 2909 3032", "structure_Å": "C1 0.00 0.00 1.61; H2 -0.01 1.04 2.03; H3 -1.44 -0.16 1.74; C4 1.09 -0.79 2.10; H5 1.85 -0.36 2.76; C6 1.18 -2.19 1.73; H7 0.21 -2.76 1.87; H8 2.01 -2.75 2.21; O9 -2.60 0.13 1.37; Co(s) -1.16 -0.73 0.04; Co(s) 1.33 -0.71 0.10; Co(s) 0.10 1.47 0.02; Co(s) 0.06 -2.90 0.01; Co(s) 2.55 -2.86 0.03; Co(s) -3.69 -0.74 0.08; Co(s) -2.46 1.50 0.05"}}, "run_times": ["a search for a fragment's poses with the learned potential PET-MAD (72 atoms): 300 s on 16 vCPUs (AMD EPYC).", "a search for a step's saddles with the learned potential PET-MAD (73 atoms): 1,274 s on 16 vCPUs (AMD EPYC).", "rev-vdW-DF2 search for a saddle and its ends in our DFT code, with the learned potential PET-MAD choosing the steps, 2 runs (73 atoms): 816 to 2,405 s each on 16 vCPUs (AMD EPYC).", "rev-vdW-DF2 relaxation of a slab in our DFT code (64 atoms): 82 s on 16 vCPUs (Intel Xeon).", "rev-vdW-DF2 single point on a slab in our DFT code, with a search for lower electronic states, 3 runs (64 to 73 atoms): 138 to 294 s each on 16 vCPUs (AMD EPYC, Intel Xeon).", "r²SCAN+rVV10 single point on a slab in our DFT code, with a search for lower electronic states, 2 runs (64 to 73 atoms): 241 to 299 s each on 16 vCPUs (AMD EPYC).", "optB88-vdW single point on a slab in our DFT code, with a search for lower electronic states, 2 runs (64 to 73 atoms): 161 to 277 s each on 16 vCPUs (AMD EPYC, Intel Xeon).", "RPBE single point on a slab in our DFT code, with a search for lower electronic states, 2 runs (64 to 73 atoms): 124 to 415 s each on 16 vCPUs (AMD EPYC, Intel Xeon).", "searches for saddles and their ends with a learned potential, and not DFT (73 atoms): 14 s on one shared H100.", "rev-vdW-DF2 force constants of an adsorbate by finite differences in our DFT code, 2 runs (73 atoms): 789 to 847 s each on 16 vCPUs (AMD EPYC, Intel Xeon)."]}